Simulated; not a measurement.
{"series": "Permittivity and gap: rock-salt CaO with n times 1 Sr for Ca, with its cations in a quasi-random order, stress-free", "what_changes": "the share", "about": "These values are gathered from the members' own records, and the series may have further members that aren't given here. A pair of members is compared in the methods that have both. The methods disagree on it if two put it in opposite orders, each by more than any stated margin, and it's otherwise too close to tell if one is within that margin. Signs are counted likewise. A percentage is null where the mean size is within the margin. Agreement between methods doesn't show that they're right.", "quantities": [{"quantity": "1000 over the mean static permittivity", "methods_and_checks": [{"for": ["n = 0"], "about": "DFT in VASP at 0 K, in small ordered cells, from structures that the learned potential PET-MAD proposed. Each functional has its own relaxations. Of the checks against measurements that bear on such cells, r²SCAN+rVV10 passed 2 and missed none, as the members' records say."}, {"for": ["n = 1 in 16 formula units, Ca₁₅SrO₁₆", "n = 2 in 16 formula units, Ca₁₄Sr₂O₁₆", "n = 4 in 16 formula units, Ca₁₂Sr₄O₁₆", "n = 8 in 16 formula units, Ca₈Sr₈O₁₆"], "about": "DFT in VASP at 0 K, in small ordered cells, from structures that the learned potential PET-MAD proposed. Each functional has its own relaxations. Of the checks against measurements that bear on such cells, r²SCAN+rVV10 passed 2 and missed 1, as the members' records say. It missed the check of changes with doping and alloying. A doped cell is one arrangement in one shape of cell, either of which can decide the sign of a change."}], "members": [{"member": "n = 0", "r²SCAN+rVV10": 70.5, "PBEsol": 63.6, "LDA": 67.1}, {"member": "n = 1 in 16 formula units, Ca₁₅SrO₁₆", "r²SCAN+rVV10": 67.8, "PBEsol": 60.8, "LDA": 64.2}, {"member": "n = 2 in 16 formula units, Ca₁₄Sr₂O₁₆", "r²SCAN+rVV10": 65.4, "PBEsol": 58.3, "LDA": 61.6}, {"member": "n = 4 in 16 formula units, Ca₁₂Sr₄O₁₆", "r²SCAN+rVV10": 61.1, "PBEsol": 53.6, "LDA": 56.7}, {"member": "n = 8 in 16 formula units, Ca₈Sr₈O₁₆", "note": "As the cell repeats, its added Sr atoms form an endless network of sites under 4 Å apart.", "r²SCAN+rVV10": 53.3, "PBEsol": 44.9, "LDA": 47.6}], "agreement": {"margin": 0.6, "all methods": {"on_each_member's_sign": {"agree": 5, "disagree": 0}, "on_each_pair's_order": {"agree": 10, "disagree": 0}}, "PBEsol against r²SCAN+rVV10": {"on_each_member's_sign": {"agree": 5, "disagree": 0}, "on_each_pair's_order": {"agree": 10, "disagree": 0}, "mean_difference": -7.38, "mean_absolute_difference_as_percent_of_the_mean_size": 11.6, "mean_absolute_difference_in_changes_between_members_as_percent_of_their_mean_size": 8.5}, "LDA against r²SCAN+rVV10": {"on_each_member's_sign": {"agree": 5, "disagree": 0}, "on_each_pair's_order": {"agree": 10, "disagree": 0}, "mean_difference": -4.18, "mean_absolute_difference_as_percent_of_the_mean_size": 6.6, "mean_absolute_difference_in_changes_between_members_as_percent_of_their_mean_size": 13.1}}}, {"quantity": "the permittivity between fields of ±1 MV/cm along the most polarisable axis", "methods_and_checks": [{"for": ["n = 0"], "about": "DFT in VASP at 0 K, in small ordered cells, from structures that the learned potential PET-MAD proposed. Each functional has its own relaxations. For such cells it has no check against measurements."}, {"for": ["n = 1 in 16 formula units, Ca₁₅SrO₁₆", "n = 2 in 16 formula units, Ca₁₄Sr₂O₁₆", "n = 4 in 16 formula units, Ca₁₂Sr₄O₁₆", "n = 8 in 16 formula units, Ca₈Sr₈O₁₆"], "about": "DFT in VASP at 0 K, in small ordered cells, from structures that the learned potential PET-MAD proposed. Each functional has its own relaxations. For such cells it has no check against measurements. A doped cell is one arrangement in one shape of cell, either of which can decide the sign of a change."}], "members": [{"member": "n = 0", "r²SCAN+rVV10": 14.2, "PBEsol": 15.7, "LDA": 14.9}, {"member": "n = 1 in 16 formula units, Ca₁₅SrO₁₆", "r²SCAN+rVV10": 14.7, "PBEsol": 16.5, "LDA": 15.6}, {"member": "n = 2 in 16 formula units, Ca₁₄Sr₂O₁₆", "r²SCAN+rVV10": 15.4, "PBEsol": 17.3, "LDA": 16.3}, {"member": "n = 4 in 16 formula units, Ca₁₂Sr₄O₁₆", "r²SCAN+rVV10": 16.6, "PBEsol": 19.0, "LDA": 17.8}, {"member": "n = 8 in 16 formula units, Ca₈Sr₈O₁₆", "note": "As the cell repeats, its added Sr atoms form an endless network of sites under 4 Å apart.", "r²SCAN+rVV10": 19.2, "PBEsol": 23.0, "LDA": 21.8}], "agreement": {"margin": 0.6, "all methods": {"on_each_member's_sign": {"agree": 5, "disagree": 0}, "on_each_pair's_order": {"agree": 9, "disagree": 0, "too_close_to_tell": 1}}, "PBEsol against r²SCAN+rVV10": {"on_each_member's_sign": {"agree": 5, "disagree": 0}, "on_each_pair's_order": {"agree": 9, "disagree": 0, "too_close_to_tell": 1}, "mean_difference": 2.28, "mean_absolute_difference_as_percent_of_the_mean_size": 14.2, "mean_absolute_difference_in_changes_between_members_as_percent_of_their_mean_size": 43.7}, "LDA against r²SCAN+rVV10": {"on_each_member's_sign": {"agree": 5, "disagree": 0}, "on_each_pair's_order": {"agree": 9, "disagree": 0, "too_close_to_tell": 1}, "mean_difference": 1.26, "mean_absolute_difference_as_percent_of_the_mean_size": 7.9, "mean_absolute_difference_in_changes_between_members_as_percent_of_their_mean_size": 34.5}}}, {"quantity": "the gap, in eV", "methods_and_checks": [{"for": ["n = 0"], "about": "DFT in VASP at 0 K, in small ordered cells, from structures that the learned potential PET-MAD proposed. Each functional has its own relaxations, but for the hybrids and any G₀W₀, which are on the r²SCAN+rVV10 structures. Of the checks against measurements that bear on such cells, HSE06 passed 1 and missed none, as the members' records say."}, {"for": ["n = 1 in 16 formula units, Ca₁₅SrO₁₆", "n = 2 in 16 formula units, Ca₁₄Sr₂O₁₆", "n = 4 in 16 formula units, Ca₁₂Sr₄O₁₆", "n = 8 in 16 formula units, Ca₈Sr₈O₁₆"], "about": "DFT in VASP at 0 K, in small ordered cells, from structures that the learned potential PET-MAD proposed. Each functional has its own relaxations, but for the hybrids and any G₀W₀, which are on the r²SCAN+rVV10 structures. Of the checks against measurements that bear on such cells, HSE06 passed 1 and missed none, as the members' records say. A doped cell is one arrangement in one shape of cell, either of which can decide the sign of a change."}], "members": [{"member": "n = 0", "r²SCAN+rVV10": 4.16, "PBEsol": 3.54, "LDA": 3.44, "HSE06": 5.34, "dielectric-dependent hybrid": 6.17, "G₀W₀": 6.41}, {"member": "n = 1 in 16 formula units, Ca₁₅SrO₁₆", "r²SCAN+rVV10": 4.12, "PBEsol": 3.5, "LDA": 3.4, "HSE06": 5.29, "dielectric-dependent hybrid": 6.11}, {"member": "n = 2 in 16 formula units, Ca₁₄Sr₂O₁₆", "r²SCAN+rVV10": 4.07, "PBEsol": 3.46, "LDA": 3.35, "HSE06": 5.23, "dielectric-dependent hybrid": 6.05}, {"member": "n = 4 in 16 formula units, Ca₁₂Sr₄O₁₆", "r²SCAN+rVV10": 3.94, "PBEsol": 3.34, "LDA": 3.21, "HSE06": 5.1, "dielectric-dependent hybrid": 5.92}, {"member": "n = 8 in 16 formula units, Ca₈Sr₈O₁₆", "note": "As the cell repeats, its added Sr atoms form an endless network of sites under 4 Å apart.", "r²SCAN+rVV10": 3.85, "PBEsol": 3.27, "LDA": 3.16, "HSE06": 4.97, "dielectric-dependent hybrid": 5.78}], "agreement": {"margin": 0.02, "all methods": {"on_each_member's_sign": {"agree": 5, "disagree": 0}, "on_each_pair's_order": {"agree": 10, "disagree": 0}}, "PBEsol against r²SCAN+rVV10": {"on_each_member's_sign": {"agree": 5, "disagree": 0}, "on_each_pair's_order": {"agree": 10, "disagree": 0}, "mean_difference": -0.606, "mean_absolute_difference_as_percent_of_the_mean_size": 15.0, "mean_absolute_difference_in_changes_between_members_as_percent_of_their_mean_size": 12.5}, "LDA against r²SCAN+rVV10": {"on_each_member's_sign": {"agree": 5, "disagree": 0}, "on_each_pair's_order": {"agree": 10, "disagree": 0}, "mean_difference": -0.716, "mean_absolute_difference_as_percent_of_the_mean_size": 17.8, "mean_absolute_difference_in_changes_between_members_as_percent_of_their_mean_size": 10.0}, "HSE06 against r²SCAN+rVV10": {"on_each_member's_sign": {"agree": 5, "disagree": 0}, "on_each_pair's_order": {"agree": 10, "disagree": 0}, "mean_difference": 1.16, "mean_absolute_difference_as_percent_of_the_mean_size": 28.7, "mean_absolute_difference_in_changes_between_members_as_percent_of_their_mean_size": 16.3}, "dielectric-dependent hybrid against r²SCAN+rVV10": {"on_each_member's_sign": {"agree": 5, "disagree": 0}, "on_each_pair's_order": {"agree": 10, "disagree": 0}, "mean_difference": 1.98, "mean_absolute_difference_as_percent_of_the_mean_size": 49.1, "mean_absolute_difference_in_changes_between_members_as_percent_of_their_mean_size": 21.2}}}]}